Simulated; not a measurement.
{"formula": "Mg5Zn6Al", "space_group": "Immm", "property": "plasma frequency and Fermi velocity", "method": {"name": "r²SCAN", "program": "The DFT code and BoltzTraP2 26.3.1", "known_error": "In our tests on 28 metals, its plasma frequencies missed the measured ones by 13% in the median and were mostly too high, most of all in the magnets Fe and FeSn, at 1.7 and 2.6 times the measured."}, "notes": ["BoltzTraP2 interpolated the bands from 6312 irreducible k-points. The sums over the Fermi surface are at 300 K, without spin–orbit coupling. The plasma frequency is Drude's, unscreened. All electrons are taken to have one mean free path λ, which isn't calculated. Correlations that make electrons heavier are left out."], "structure": {"cell": {"a": 4.63, "b": 6.412, "c": 13.746}, "sites": [["Mg", "2a", 0, 0, 0], ["Mg", "4i", 0, 0, 0.3246], ["Mg", "4j", 0.5, 0, 0.1628], ["Zn", "4h", 0, 0.2249, 0.5], ["Zn", "8l", 0, 0.264, 0.161], ["Al", "2d", 0.5, 0, 0.5]], "relaxed_in": "r²SCAN", "starting_structure": "a calculated one from the Alexandria database"}, "values": {"plasma_frequency_eV": 7.87, "rms_fermi_velocity_1e5_m_per_s": 11.7, "resistivity_times_mean_free_path_1e-16_ohm_m2": 9.66, "lowest_plasma_frequency_eV": 7.85, "highest_plasma_frequency_eV": 7.88, "resistivity_times_mean_free_path_along_best_axis_1e-16_ohm_m2": 9.58, "resistivity_times_mean_free_path_along_worst_axis_1e-16_ohm_m2": 9.74}, "ground_state": {"method": "r²SCAN", "program": "dft", "energy_above_hull_meV_per_atom": 90, "magnetic_order": "none"}, "notes_on_the_results": {"notes": ["The plasma frequency is 7.88 eV along c, 7.88 along a and 7.85 along b, with a root mean square of 7.87. On their own k-mesh, these sums have 0.29 states per eV and atom at the Fermi level.", "The resistivity times λ is 9.58 × 10⁻¹⁶ Ω m² along a, 9.66 along b and 9.74 along c, with a harmonic mean of 9.66.", "The remaining notes are on the crystal's structure and ground state.", "The crystal's relaxation began in space group C2/m with 12 atoms in the primitive cell, and ended within 0.03 Å of the higher symmetry of space group Immm."]}, "run_times": {"this_property": ["r²SCAN single point with band energies, 11 runs (12 atoms, 250 k-points): from 11 s (bands at 320 k-points) to 51 s (bands at 2,209 k-points) on 16 vCPUs (AMD EPYC), summing to 4.8 min.", "BoltzTraP2, band interpolation and Boltzmann transport, 4 runs (12 atoms, 6 bands): from 14 s (124 irreducible k-points) to 37 s (2,209 irreducible k-points) on 4 vCPUs (AMD EPYC), summing to 80 s.", "BoltzTraP2, band interpolation and Boltzmann transport (12 atoms, 6 bands, 6,312 irreducible k-points): 2.7 min on 32 vCPUs (AMD EPYC).", "Together these used 2.8 vCPU-hours."]}}